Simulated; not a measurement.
{"formula": "Ta4Cr", "space_group": "I4/m", "property": "orbital make-up of the electronic states", "method": {"name": "r²SCAN, with Löwdin's projections of the states", "program": "our DFT code", "known_error": "In our tests on 61 crystals, our DFT code and VASP agreed within 0.05 eV on a centre and 1 point on a share nine times in ten, but another choice of orbitals often changes a share by 10 to 60% of itself, and typically moves a centre by 0.1 eV, or by 0.3 for an early metal's d and 0.7 for a metal's p."}, "notes": ["Our DFT code projects the states on free atoms' orbitals, made orthogonal by Löwdin's method, and our own script averages over energy, so counts and shares are approximate.", "A shell's centre is the mean energy of the middle 80% of its filled states, over all its element's atoms, and its marks are the means around their 10% and 90% points. Its count includes its share of the bonds, so a formally empty shell has one too.", "Energies are from the Fermi level, and states are counted down to −17 eV. A shell may have gaps between its marks, so its centre is a mean and needn't be a level. Weight in a distant band can pull a mark far out, and the centre too.", "Densities of states are of both spins, and are converged to about 5%, except beside narrow peaks and in dips. Those at the Fermi level are averaged over about 0.1 eV, so beside a steep edge they take in its tail.", "The rest of the states lies in shells that aren't named, such as most elements' outer s, or in no orbital, as between the atoms. Most metals' empty p shells aren't projected on, so their neighbours' counts and shares take in part of that weight.", "These states are calculated without spin–orbit coupling, which would split Ta 5d.", "The remaining notes are on the crystal's structure and ground state.", "r²SCAN puts the magnetic metals Cr, Fe and Co too low in energy beside many of their compounds, so one that has been made can seem unstable, most of all where that element is among its competing phases."], "values": {"filled_shells": {"Ta 5d": {"electrons_per_atom": 4.0, "centre_eV": -1.99, "lower_mark_eV": -4.0, "upper_mark_eV": -0.4}, "Cr 3d": {"electrons_per_atom": 5.3, "centre_eV": -1.37, "lower_mark_eV": -3.3, "upper_mark_eV": -0.4}}, "states_at_the_fermi_level_per_eV_per_atom": 1.05, "mean_states_per_eV_per_atom_in_ranges_from_the_fermi_level": {"−1.5 to 0 eV": 1.45, "−0.3 to 0 eV": 1.06, "0 to 0.3 eV": 0.94, "0 to 1.5 eV": 0.56}, "shares_at_the_fermi_level_percent": {"Ta 5d": 69, "Cr 3d": 16, "the rest": 15}, "states_at_the_fermi_level_per_eV_per_atom_of_its_element": {"Ta 5d": 0.91, "Cr 3d": 0.82}}, "structure": {"cell": {"a": 7.273, "c": 3.175}, "sites": [["Ta", "8h", 0.2151, 0.4107, 0], ["Cr", "2a", 0, 0, 0]], "relaxed_in": "r²SCAN", "starting_structure": "a calculated one from the Alexandria database"}, "ground_state": {"method": "r²SCAN", "program": "our DFT code", "energy_above_hull_meV_per_atom": 69, "magnetic_order": "none"}, "notes_on_the_results": {"notes": ["Within 1.5 eV of the Fermi level the density of states, per eV and atom and averaged over about 0.1 eV, is highest (1.69) at the lower end of that range. Within 1.5 eV of the Fermi level it is lowest (0.40) at +1.15 eV."]}, "run_times": {"this_property": ["Our DFT code, r²SCAN single point with density of states (5 atoms, 12×12×12 k-mesh, 22×22×22 k-mesh for the density of states): 26 s on 16 vCPUs (AMD EPYC)."]}}